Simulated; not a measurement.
{"formula": "FeRh6Zn5", "space_group": "Immm", "property": "orbital make-up of the electronic states", "method": {"name": "r²SCAN, with Löwdin's projections of the states", "program": "our DFT code", "known_error": "In our tests on 61 crystals, our DFT code and VASP agreed within 0.05 eV on a centre and 1 point on a share nine times in ten, but another choice of orbitals often changes a share by 10 to 60% of itself, and typically moves a centre by 0.1 eV, or by 0.3 for an early metal's d and 0.7 for a metal's p."}, "notes": ["Our DFT code projects the states on free atoms' orbitals, made orthogonal by Löwdin's method, and our own script averages over energy, so counts and shares are approximate.", "A shell's centre is the mean energy of the middle 80% of its filled states, over all its element's atoms, and its marks are the means around their 10% and 90% points. Its count includes its share of the bonds, so a formally empty shell has one too.", "In our tests against measurement (in arXiv:1505.05245 and arXiv:2007.11150), r²SCAN put the d states of Zn and Cd 1.6 to 3.2 eV too high.", "Energies are from the Fermi level, and states are counted down to −12 eV, or −17 for Zn 3d. A shell may have gaps between its marks, so its centre is a mean and needn't be a level. Weight in a distant band can pull a mark far out, and the centre too.", "Densities of states are of both spins, and are converged to about 5%, except beside narrow peaks and in dips. Those at the Fermi level are averaged over about 0.1 eV, so beside a steep edge they take in its tail.", "The rest of the states lies in shells that aren't named, such as most elements' outer s, or in no orbital, as between the atoms. Most metals' empty p shells aren't projected on, so their neighbours' counts and shares take in part of that weight.", "The remaining notes are on the crystal's structure and ground state.", "r²SCAN puts the magnetic metals Cr, Fe and Co too low in energy beside many of their compounds, so one that has been made can seem unstable, most of all where that element is among its competing phases.", "r²SCAN can give a metal moments that are too large, or that the real one lacks, and can choose the wrong order."], "values": {"filled_shells": {"Fe 3d": {"electrons_per_atom": 6.4, "centre_eV": -3.78, "lower_mark_eV": -5.3, "upper_mark_eV": -1.4}, "Rh 4d": {"electrons_per_atom": 8.7, "centre_eV": -2.15, "lower_mark_eV": -4.9, "upper_mark_eV": -0.6}, "Zn 3d": {"electrons_per_atom": 10.0, "centre_eV": -6.79, "lower_mark_eV": -7.1, "upper_mark_eV": -5.8}}, "states_at_the_fermi_level_per_eV_per_atom": 0.43, "mean_states_per_eV_per_atom_in_ranges_from_the_fermi_level": {"−1.5 to 0 eV": 1.2, "−0.3 to 0 eV": 0.51, "0 to 0.3 eV": 0.42, "0 to 1.5 eV": 0.38}, "shares_at_the_fermi_level_percent": {"Rh 4d": 70, "Fe 3d": 6, "Zn 3d": 2, "the rest": 23}, "states_at_the_fermi_level_per_eV_per_atom_of_its_element": {"Fe 3d": 0.29, "Rh 4d": 0.6, "Zn 3d": 0.018}}, "structure": {"cell": {"a": 4.22, "b": 5.959, "c": 12.671}, "sites": [["Fe", "2a", 0, 0, 0], ["Rh", "4h", 0, 0.2512, 0.5], ["Rh", "8l", 0, 0.2493, 0.1653], ["Zn", "2d", 0.5, 0, 0.5], ["Zn", "4i", 0, 0, 0.3325], ["Zn", "4j", 0.5, 0, 0.1665]], "relaxed_in": "r²SCAN", "starting_structure": "a calculated one from the Alexandria database"}, "ground_state": {"method": "r²SCAN", "program": "our DFT code", "energy_above_hull_meV_per_atom": 4, "magnetic_order": "antiferromagnetic"}, "notes_on_the_results": {"notes": ["Within 1.5 eV of the Fermi level the density of states, per eV and atom and averaged over about 0.1 eV, is highest (1.70) at −0.65 eV. Within 1.5 eV of the Fermi level it is lowest (0.30) at +1.05 eV."]}, "run_times": {"this_property": ["Our DFT code, r²SCAN single point with density of states (24 atoms, 9×9×9 k-mesh, 16×16×16 k-mesh for the density of states, spin-polarised): 9.9 min on 16 vCPUs (AMD EPYC)."]}}